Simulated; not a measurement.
{"formula": "Li8CoN3", "space_group": "C2/m", "property": "band gap", "method": {"name": "HSE06, without phonons or spin–orbit coupling", "program": "dft", "known_error": "In our tests on 44 magnetic insulators of 3d metals, HSE06 missed the measured gap, mostly an edge of absorption, by 0.7 eV on average, and was usually too wide."}, "notes": ["Whether the gap is direct is judged in the zone of the magnetic cell, which is twice as large as the crystal's primitive cell and folds its bands.", "HSE06 can open a false gap in a magnetic chalcogenide, pnictide or intermetallic compound of V, Cr, Fe, Co or Ni that is really a metal, or make a real gap far too wide: in one of our tests three times the measured one.", "The remaining notes are on the crystal's structure and ground state.", "r²SCAN can choose the wrong magnetic order, or give one to a crystal that really has none."], "values": {"band_gap_eV": 1.48, "gap_type": "direct", "least_direct_gap_eV": 1.48}, "structure": {"cell": {"a": 9.73, "b": 3.651, "c": 7.341, "beta": 98.59}, "sites": [["Li", "4i", 0.0262, 0, 0.3661], ["Li", "4i", 0.3125, 0, 0.987], ["Li", "4i", 0.3255, 0, 0.3382], ["Li", "4i", 0.3942, 0, 0.7258], ["Co", "2a", 0, 0, 0], ["N", "2d", 0, 0.5, 0.5], ["N", "4i", 0.1587, 0, 0.1618]], "relaxed_in": "r²SCAN", "starting_structure": "a guess, made by putting other elements into another crystal's structure, and relaxing or resizing it with learned potentials"}, "ground_state": {"method": "r²SCAN", "program": "dft", "energy_above_hull_meV_per_atom": 0, "band_gap_eV": 0.46, "magnetic_order": "antiferromagnetic"}, "run_times": {"this_property": ["HSE06 single point with band energies (24 atoms, 36 k-points, bands at 6 k-points, spin-polarised): 72 s on 16 vCPUs (Intel Xeon)."]}}